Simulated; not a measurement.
{"step": "Ga• + NH₃ → Ga–NH₂ + H", "site": "a dangling bond on Ga, backed by three N", "place": "0.7 Å into the GaN from interface 1, the Ga face, (0001), of GaN under SiO₂", "stack": "SiO₂ on the polar faces of GaN", "series": ["a molecule that passivates one dangling bond and frees an H atom (at H156, a dangling bond on Ga, backed by three N) in a stack of SiO₂ on the polar faces of GaN, by the molecule", "the step X• + NH₃ → X–NH₂ + H (X is the site's own atom), at the dangling bonds in a stack of SiO₂ on the polar faces of GaN"], "model": "The clean cell has 266 atoms and is 11.5 × 11.5 Å in the plane. It repeats 12 Å of GaN and 13 Å of amorphous SiO₂, with no vacuum. In the plane the GaN has r²SCAN's lattice constant (a = 3.184 Å). The film is one small, fully bonded network of about 2.3 g/cm³, which stands in for the glass. Interface 1 has 12 Ga–O bonds to the film. Interface 2 has seven N–Si and four N–Ga bonds to the film, with four Ga atoms in the film beside it. Both faces' bonding was chosen by counting electrons, to fill every bond and to offset the crystal's polarisation. The cell has one threefold Ga atom and three threefold O atoms. The cell is one of 48 networks that were annealed by switching bonds under a model of springs, with six H atoms on chosen sorts of site. The learned potential PET-MAD relaxed the lowest, and r²SCAN chose among eight for a low energy, a clean gap, a small field in the channel and a usual density. The cell was aged until 47 anneals and pushes with PET-MAD proposed nothing that r²SCAN put 0.01 eV lower. r²SCAN then relaxed its atoms and its period. A real interface has many local structures, and this is only one.", "method": "Plane-wave PAW DFT in our DFT code, with waves that fade out about a cutoff of 510 eV and end at 561, the one k-point (¼, ¼, ¼) and 0.01 eV of Gaussian smearing. A model of springs sketched routes for this step, with its possible partners and the sides from which they meet. A learned potential followed those, and proposed 4 routes. The meta-GGA r²SCAN took a single point at each one's top, and relaxed the ends of the lowest 3, with all atoms free in a fixed lattice. It ran a climbing-image nudged elastic band of five inner images on 1 of them. The screened hybrid HSE06 then relaxed that route's ends and band again. The values in the double range-separated hybrid HISS and the long-range corrected hybrid LC-ωPBE are single points on HSE06's structures. The values in r²SCAN+rVV10 and the GGA RPBE are single points on r²SCAN's structures. The periodic images of each stage's fitted dipole are removed by this study's own model of layered dielectrics. Every functional's start, top and end were solved with a search for lower electronic states. This is one step at one site of one model, and another mechanism can be lower. The energies have no vibrations, tunnelling or temperature.", "known_errors": "Against 10 measured activation energies of H₂'s reaction with dangling bonds and of the H's loss, with zero-point terms, HSE06 was 0.35 eV off on average (16% of their size). That missed our marks, but beat predicting no change between like cases. The others' mean misses were: HISS 0.36 eV (17%), r²SCAN 0.39 eV (18%). At the Si and Ge of a channel, its barriers counted from H₂ in the gas were on average 0.33 eV too low (21%), and its energies to free an H atom 0.48 eV too high (18%). Some of the measured barriers count from H₂ dissolved in the oxide, which could move that first error by 0.1 eV (6%) either way. Those are all in Si, SiGe, SiC or SiO₂, and no other material's, passivant's or step's energy was checked. In 162 cases drawn at random, a wider search from another seed found a top over 0.1 eV lower in r²SCAN for 11, by up to 1.05 eV (65% of its barrier). In 124 cases, VASP's r²SCAN barrier on the same structures differed by 0.01 eV on average (0.9%). A site alone was relaxed once from the clean stack's structure, with no search for lower forms. ", "notes": ["In HSE06 and r²SCAN the H that is given off ends bonded to Ga136, and not as a free atom."], "conventions": "The reaction energy is the end's less the start's. Each is this route's own local minimum, with the reactants or the products side by side, and their lowest form can lie well under it. Atoms keep their numbers in the clean stack, but for added ones and the site's own H, which follow those, and z runs across the layers. Each near atom is given in one periodic image, so a bond may cross the cell's edge. An IAO charge is an atom's charge in our DFT code's intrinsic atomic orbitals.", "bonds_in_HSE06": {"broken": ["N267–H270"], "formed": ["Ga136–H270"]}, "reverse_barrier_eV": {"HSE06": 0.03, "HISS": 0.07, "LC-ωPBE": 0.06, "r²SCAN": 0.06, "r²SCAN+rVV10": 0.06, "RPBE": 0.03}, "agreement_of_the_functionals": {"spread_of_the_barrier": "0.11 eV, or 8% of HSE06's barrier", "all_give_the_reaction_energy_one_sign": true}, "paths": {"HSE06": {"distance_along_it_angstrom": [0.0, 0.92, 1.74, 2.62, 3.45, 4.21, 4.87], "uncorrected_energy_eV": [0.0, 0.07, 0.17, 0.51, 1.39, 1.37, 1.36], "lengths_angstrom": {"Ga136–H270": [2.95, 2.6, 2.3, 1.99, 1.59, 1.55, 1.55], "N267–H270": [1.01, 1.02, 1.03, 1.06, 2.09, 2.53, 2.63]}}, "r²SCAN": {"distance_along_it_angstrom": [0.0, 0.83, 1.62, 2.49, 3.29, 4.07, 4.86], "uncorrected_energy_eV": [0.0, 0.07, 0.17, 0.44, 1.28, 1.24, 1.22], "lengths_angstrom": {"Ga136–H270": [2.95, 2.62, 2.32, 2.03, 1.6, 1.55, 1.55], "N267–H270": [1.01, 1.02, 1.03, 1.06, 1.99, 2.52, 2.64]}}}, "hydrogen's_vibrations_in_r²SCAN": {"moving_atoms_with_all_others_held": ["H270"], "harmonic_modes_per_cm": {"start": [1098, 1122, 3379], "top": [442, 615, 1722], "end": [555, 836, 1967]}, "note": "The top's unstable mode needs atoms that are held here, so it isn't among these, and the top's zero-point term keeps a mode too many.", "zero_point_energy_to_add_eV": {"barrier": {"H": -0.175, "D": -0.124}, "reverse_barrier": {"H": -0.036, "D": -0.025}, "reaction_energy": {"H": -0.139, "D": -0.098}}}, "electrons_in_HSE06": {"gap of GaN, eV": 3.21, "start": {"iao_charges": {"N267": -0.69, "H268": 0.33, "H269": 0.34, "H270": 0.33, "Ga138": 0.88}, "hirshfeld_spins": {"Ga136": 0.5, "N122": 0.08}, "localised orbitals over the valence edge of GaN": [{"eV": 2.28, "spin": "up", "filling": 1.0, "largest_shares": {"Ga136": 0.45, "N122": 0.09, "N121": 0.08, "H270": 0.07}}]}, "top": {"iao_charges": {"N267": -0.5, "H268": 0.32, "H269": 0.34, "H270": -0.09, "Ga138": 0.89}, "hirshfeld_spins": {"N267": 0.66}, "localised orbitals over the valence edge of GaN": [{"eV": 2.53, "spin": "down", "filling": 0.0, "largest_shares": {"N267": 0.53, "H270": 0.13}}]}, "end": {"iao_charges": {"N267": -0.45, "H268": 0.33, "H269": 0.35, "H270": -0.14, "Ga138": 0.89}, "hirshfeld_spins": {"N267": 0.71}, "localised orbitals over the valence edge of GaN": [{"eV": 2.25, "spin": "down", "filling": 0.0, "largest_shares": {"N267": 0.58}}]}}, "ends_in_HSE06": {"start": [{"atom": "N267", "bonds_angstrom": {"H270": 1.014, "H268": 1.014, "H269": 1.031, "Ga138": 1.928}, "bond_angles_degrees": [106.9, 107.1, 109.0, 110.7, 111.3, 111.8]}, {"atom": "H268", "bonds_angstrom": {"N267": 1.014}}, {"atom": "H269", "bonds_angstrom": {"N267": 1.031}}, {"atom": "H270", "bonds_angstrom": {"N267": 1.014}}, {"atom": "Ga138", "bonds_angstrom": {"N122": 1.902, "N124": 1.914, "N125": 1.915, "N267": 1.928}, "bond_angles_degrees": [94.7, 103.1, 111.0, 112.9, 115.9, 118.0]}], "end": [{"atom": "N267", "bonds_angstrom": {"H268": 1.022, "H269": 1.023, "Ga138": 1.925}, "bond_angles_degrees": [109.5, 119.2, 119.2]}, {"atom": "H268", "bonds_angstrom": {"N267": 1.022}}, {"atom": "H269", "bonds_angstrom": {"N267": 1.023}}, {"atom": "H270", "bonds_angstrom": {"Ga136": 1.555}}, {"atom": "Ga138", "bonds_angstrom": {"N124": 1.902, "N125": 1.903, "N267": 1.925, "N122": 1.93}, "bond_angles_degrees": [86.8, 107.1, 111.4, 111.9, 116.8, 121.1]}]}, "near_atoms_in_HSE06_angstrom": {"start": {"H270": [1.47, 1.03, 0.48], "Ga136": [-0.22, -0.43, -1.46], "N267": [1.54, 1.96, 0.07], "H268": [2.25, 2.48, 0.56], "H269": [0.64, 2.44, 0.25], "N122": [0.17, 1.36, -2.32], "O228": [-1.61, -0.69, 2.21], "O153": [-1.63, -2.35, 0.1], "O226": [0.21, 1.23, 2.61], "N121": [1.2, -1.74, -2.04], "Si185": [-2.53, -1.42, 1.08], "N129": [-1.92, -0.95, -2.3], "Ga138": [1.93, 1.89, -1.82], "O152": [-1.1, 3.08, 0.09], "Ga148": [-1.13, 2.63, -1.68], "O266": [2.77, 0.76, 2.13], "Si198": [1.72, 1.76, 2.88], "O151": [4.05, -0.05, -0.05], "N124": [3.27, 0.63, -2.34], "O259": [2.03, 3.28, 2.35], "Ga107": [0.21, 1.33, -4.23], "Si191": [4.2, 0.22, 1.58], "H155": [1.0, 4.77, 0.03], "N125": [2.48, 3.68, -2.22], "Ga141": [1.11, 4.89, -1.49], "Ga109": [3.32, 0.58, -4.25], "N93": [2.0, 1.88, -4.81], "O229": [3.85, 4.04, 0.56], "Si197": [3.14, 4.46, 1.98], "Ga110": [2.47, 3.66, -4.15]}, "top, those over 0.1 Å from the start": {"H270": [0.0, 0.0, 0.0], "N267": [1.36, 1.59, 0.04], "H268": [1.8, 0.95, 0.69], "H269": [0.56, 2.1, 0.41], "O259": [2.01, 3.23, 2.16], "O229": [3.94, 4.12, 0.54]}, "end, those over 0.1 Å from the start": {"H270": [-0.13, -0.23, 0.06], "N267": [1.36, 1.94, 0.05], "H268": [0.93, 1.09, 0.44], "H269": [0.87, 2.76, 0.39], "O152": [-1.17, 3.2, 0.08], "O266": [2.71, 0.74, 2.02], "Si198": [1.69, 1.77, 2.78], "O259": [1.98, 3.26, 2.19], "O229": [3.91, 4.12, 0.54]}}, "run_times": ["r²SCAN relaxation in our DFT code (266 atoms): 59 s on 16 vCPUs (AMD EPYC).", "r²SCAN single point with a search for lower states in our DFT code, 5 runs (265 to 269 atoms): 203 to 640 s each on 16 vCPUs (AMD EPYC, Intel Xeon).", "sketches of the reaction's routes from a model of springs: 3 s on 2 vCPUs (AMD EPYC).", "searches for saddles and their ends with a learned potential, and not DFT (269 atoms): 128 s on one shared H100.", "r²SCAN single point in our DFT code, 4 runs (269 atoms): 129 to 240 s each on 16 vCPUs (Intel Xeon).", "r²SCAN relaxation of a reaction's end in our DFT code, 7 runs (265 to 269 atoms): 158 to 621 s each on 16 vCPUs (AMD EPYC, Intel Xeon).", "r²SCAN elastic band in our DFT code (269 atoms): 1,653 s on 32 vCPUs (AMD EPYC).", "HSE06 relaxation in our DFT code (266 atoms): 371 s on 16 vCPUs (AMD EPYC).", "HSE06 single point with a search for lower states in our DFT code, 2 runs (265 to 266 atoms): 35 to 41 s each on one H200.", "HSE06 relaxation of a reaction's end in our DFT code, 2 runs (269 atoms): 751 to 785 s each on 32 vCPUs (Intel Xeon).", "HSE06 elastic band in our DFT code (269 atoms): 5,475 s on 60 vCPUs (AMD EPYC).", "HSE06 single point with a search for lower states in our DFT code, 3 runs (269 atoms): 44 to 45 s each on one H100.", "HSE06 relaxation of a reaction's end in our DFT code (265 atoms): 22 s on one H200.", "HISS single point with a search for lower states in our DFT code, 3 runs (269 atoms): 56 s each on one H100.", "HISS single point with a search for lower states in our DFT code, 2 runs (265 to 266 atoms): 51 to 93 s each on one H200.", "RPBE single point with a search for lower states in our DFT code, 5 runs (265 to 269 atoms): 166 to 342 s each on 16 vCPUs (AMD EPYC, Intel Xeon).", "r²SCAN+rVV10 single point with a search for lower states in our DFT code, 5 runs (265 to 269 atoms): 204 to 904 s each on 16 vCPUs (AMD EPYC, Intel Xeon, Intel Xeon 6975P-C).", "LC-ωPBE single point with a search for lower states in our DFT code, 3 runs (269 atoms): 93 to 94 s each on one H100.", "LC-ωPBE single point with a search for lower states in our DFT code, 2 runs (265 to 266 atoms): 81 to 86 s each on one H200.", "r²SCAN displacements of hydrogen in our DFT code, 3 runs (269 atoms): 410 to 586 s each on 16 vCPUs (AMD EPYC, Intel Xeon, Intel Xeon 6975P-C)."]}